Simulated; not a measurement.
{"title": "Next cycle's ligand exchange, on α-cristobalite SiO₂(101) with 4.9 single silanols per nm²: first ZrCl₄ binds at O–H and loses Cl as HCl; then H₂O replaces the grafted group's Cl with OH, releasing HCl (three times); and in this step GaMe₃ binds at the grafted group's O–H and loses Me as CH₄", "sort": "next cycle's ligand exchange", "process": "Steps of this sort occur in a precursor's half-cycle of atomic layer deposition. These molecules and this surface are one of many combinations that were calculated for comparison, and need not be a working process.", "equation": "Zr–O–H* + GaMe₃ → Zr–O–GaMe₂* + CH₄", "notation": "A star marks what is bound to the surface. The atoms before a grafted atom count the surface's hydrogens that its ligands have taken, and it may be bonded to more. Me is methyl.", "surface": "α-cristobalite SiO₂(101) with 4.9 single silanols per nm², carrying the product of O–H* + ZrCl₄ → O–ZrCl₃* + HCl, and then of O–ZrCl₃* + H₂O → O–ZrCl₂(OH)* + HCl, and then of O–ZrCl₂(OH)* + H₂O → O–ZrCl(OH)₂* + HCl, and then of O–ZrCl(OH)₂* + H₂O → O–Zr(OH)₃* + HCl. Its Zr atom is bonded to one O and one OH of the face's own", "molecules": ["ZrCl₄, zirconium tetrachloride", "H₂O, water", "GaMe₃, trimethylgallium (TMGa)", "CH₄, methane"], "series": [{"series": "on α-cristobalite SiO₂(101) with 4.9 single silanols per nm²: first ZrCl₄ binds at O–H and loses Cl as HCl; then H₂O replaces the grafted group's Cl with OH, releasing HCl (three times); and in this step MMe₃ binds at the grafted group's O–H and loses Me as CH₄", "what_changes": "the central atom M", "here": "Ga"}, {"series": "on α-cristobalite SiO₂(101) with 4.9 single silanols per nm², at a grafted M–OH: GaMe₃ binds at O–H and loses Me as CH₄", "what_changes": "the hydroxide or amide that is grafted beneath", "here": "Zr(OH)₃"}], "method": {"slab": "The slab was cut from the bulk crystal, with two sheets of tetrahedra. Its lowest layers are held at the bulk's places, and their cut bonds are capped with H. Its top was annealed with the learned potential PET-MAD-S 1.6, and r²SCAN+rVV10 then chose among several forms. The cell has r²SCAN+rVV10's own lattice constants. For this record DFT relaxed all but the 40 held atoms of the slab's 118 (ZrSi₃₂H₁₈O₆₇), in a periodic cell of 12.86 by 12.86 Å at 99° (1.63 nm²) that is 27.5 Å high. Any DFT that went into making the slab beforehand, as for its lattice constants, was done in our DFT code, another plane-wave PAW code.", "dft": "Plane-wave PAW DFT in VASP 6.6.1, with a cutoff of 500 eV, the Γ point alone, Gaussian smearing of 0.01 eV and a dipole correction. Each gas is one molecule in a box, at the same cutoff. The PAW datasets are VASP's C_GW_new, Ga_d, H_GW, O_GW_new, Si and Zr_sv_GW, whose projectors are applied in real space on slabs. Structures were converged on r²SCAN+rVV10's own forces, to 0.03 eV/Å unless a doubt says otherwise, by our optimiser, in which a learned potential only chooses the next point. Each energy is then a single point from a fresh start, with its total moment held at a whole number. Where a closed shell on a slab had orbitals that polarise easily, or a narrow gap, a start with opposed moments was tried too, and a triplet if that won, if the gap was narrow or, in r²SCAN+rVV10, if one atom had filled and empty levels close together. A molecule with a small gap was tried at other total moments. Other methods began from r²SCAN+rVV10's moments, and on a slab kept an open shell's total. The lowest state is given, and that search can miss a lower one. The values in HSE06-D3(BJ), rev-vdW-DF2 and RPBE are such single points on r²SCAN+rVV10's structures, and not those methods' own minima or saddles. RPBE has no dispersion term, so can put a state that dispersion binds, as it does a large adsorbed molecule, far too high. Short launches in RPBE start each run, seed its spins, and print the charges of r²SCAN+rVV10's orbitals, which they then hold still. Their energies and forces, of which VASP can warn, aren't used.", "search": "Paths were searched with the potential PET-MAD (PET-MAD-S 1.6, learned from r²SCAN without spin), with D3(BJ) added. From 8 choices of reacting atoms it relaxed 224 poses with the bonds half made, tried to climb from 32 of them to saddles, and drove the bonds from 20 other starts, and found 51 paths, repeats included. The choices were of these sorts: at an OH bonded to one Zr, with that group's own hydrogen; at an OH bonded to one Zr, with the proton of a neighbour, an OH bonded to one Zr. A second learned potential made 170 further searches for saddles and relaxed 200 poses of the adsorbed gas. The path that is given began as the second potential's proposal. 10 of the lowest paths were then tried in DFT. The record gives one that runs downhill from the gas if there is one, and otherwise the lowest, preferring those without side reactions. Each saddle has a negative curvature in DFT, and was followed down on both sides. A lower path, or another reaction altogether, may exist. Any barrier between the gas and the path's start wasn't searched for in DFT.", "zero_point_terms": "They are harmonic, from the vibrations of 16 atoms at and around the reacting bonds, with all the others held. Each is for r²SCAN+rVV10's own states, and needn't suit a method whose value is between others. DFT's are from central differences of 0.03 Å, which soften the turning of an X–H, so that a free H₂'s or HF's reads up to about 200i cm⁻¹. "}, "known_errors": ["This sort of step missed our check against measurements. Against 4 measured apparent activation energies, of silanes with silica's OH and of water with Al–CH₃, with zero-point terms added, r²SCAN+rVV10 was off by 0.27 eV on average (31% of their mean size), and too low in 2. On the same structures the error was 0.26 eV (30%) in HSE06-D3(BJ), 0.28 eV (33%) in rev-vdW-DF2, 0.48 eV (56%) in RPBE. Of 5 differences over 0.3 eV between those cases, r²SCAN+rVV10 had the right sign in 3, and was off by 0.45 eV (55%) on average. One reference was measured in supercritical CO₂, and one is our slope through two measured rates. No barrier of a metal precursor, or on a nitride, was checked. As a rough test of energies, one molecule's ligand exchanges in r²SCAN+rVV10 released this share of a whole cycle's measured heat, which includes the film's condensation: 72% for Al₂O₃. These checks, and any counts of repeated searches, are from calculations in our DFT code, another code. On our DFT code's structures for 81 cases, VASP's barriers and energies differed from that code's by a mean 0.016 eV in r²SCAN+rVV10 (1.4% of their mean size), by 0.009 eV or less in HSE06-D3(BJ) and RPBE (under 1%), and by 0.031 eV in rev-vdW-DF2 (3%). In the 38 quickest of 64 cases that were repeated whole, r²SCAN+rVV10's values differed by a median 0.013 eV (1%). But three of those searches ended with another path or site, and had values up to fourfold, or 1.5 eV, apart.", "In 97 random steps of this kind, searched with one potential, a second search with twice the tries found a path more than 0.1 eV lower, or one with no barrier, in 16, where barriers averaged 0.9 eV. Three slower ones hadn't ended, and neither search can find a mechanism that wasn't among its routes.", "In our DFT code, a finer k-mesh moved barriers and reaction energies by under 0.01 eV on average (under 1%), and by 0.17 eV at most.", "Energies are electronic ones, extrapolated to no smearing, with no zero-point, thermal or entropy terms and no spin–orbit coupling. They hold for this slab and coverage, and the slab's size wasn't varied for this case."], "reacting_bonds": {"site_and_mechanism": "at an OH bonded to one Zr, with that group's own hydrogen", "bonds_to_form": ["H115–C120", "Ga119–O114"], "bonds_to_break": ["O114–H115", "Ga119–C120"]}, "outcome": "One saddle was found on the path.", "values": [{"quantity": "barrier", "definition": "The energy of the saddle less that of the adsorbed complex. The path itself starts 0.10 eV above the latter, and no barrier between those two was calculated.", "eV": {"r²SCAN+rVV10": 0.8, "HSE06-D3(BJ)": 0.73, "rev-vdW-DF2": 0.69, "RPBE": 0.72}, "agreement": "The slab's 3 methods with dispersion span 0.11 eV, or 14% of r²SCAN+rVV10's value.", "zero_point_term_to_add_eV": {"r²SCAN+rVV10": -0.06}}, {"quantity": "saddle's energy from the gas", "definition": "The energy of the saddle less that of the reactants apart. It's negative where the saddle lies below the gas's level.", "eV": {"r²SCAN+rVV10": -0.19, "HSE06-D3(BJ)": -0.1, "rev-vdW-DF2": -0.07, "RPBE": 0.85}, "agreement": "The slab's 3 methods with dispersion agree on the sign, and span 0.12 eV, or 63% of r²SCAN+rVV10's value. RPBE, without dispersion, has the opposite sign to r²SCAN+rVV10.", "zero_point_term_to_add_eV": {"r²SCAN+rVV10": 0.0}}, {"quantity": "reverse barrier", "definition": "The energy of the saddle less that of the path's end.", "eV": {"r²SCAN+rVV10": 1.43, "HSE06-D3(BJ)": 1.45, "rev-vdW-DF2": 1.41, "RPBE": 1.5}, "agreement": "The slab's 3 methods with dispersion span 0.04 eV, or 3% of r²SCAN+rVV10's value.", "zero_point_term_to_add_eV": {"r²SCAN+rVV10": -0.12}}, {"quantity": "largest rise", "definition": "Each method's own largest rise from one state to a later one, between the reactants and the products, among the states that it calculated. In r²SCAN+rVV10 it's from the adsorbed complex to the saddle.", "eV": {"r²SCAN+rVV10": 0.8, "HSE06-D3(BJ)": 0.73, "rev-vdW-DF2": 0.69, "RPBE": 0.85}, "agreement": "The slab's 3 methods with dispersion span 0.11 eV, or 14% of r²SCAN+rVV10's value.", "zero_point_term_to_add_eV": {"r²SCAN+rVV10": -0.06}}, {"quantity": "adsorption energy", "definition": "The energy of the adsorbed complex less that of the reactants apart. It's negative where the gas binds, before it reacts. Only places near the reacting sites were searched.", "eV": {"r²SCAN+rVV10": -0.99, "HSE06-D3(BJ)": -0.84, "rev-vdW-DF2": -0.76, "RPBE": 0.14}, "agreement": "The slab's 3 methods with dispersion agree on the sign, and span 0.23 eV, or 23% of r²SCAN+rVV10's value. RPBE, without dispersion, has the opposite sign to r²SCAN+rVV10.", "zero_point_term_to_add_eV": {"r²SCAN+rVV10": 0.06}}, {"quantity": "reaction energy", "definition": "The energy of the products apart less that of the reactants apart. It's negative where the step releases energy. The surface after was relaxed from this path's end, and may not be in its lowest form.", "eV": {"r²SCAN+rVV10": -1.5, "HSE06-D3(BJ)": -1.43, "rev-vdW-DF2": -1.38, "RPBE": -0.66}, "agreement": "The slab's 3 methods with dispersion agree on the sign, and span 0.12 eV, or 8% of r²SCAN+rVV10's value. RPBE, without dispersion, has the same sign as r²SCAN+rVV10.", "zero_point_term_to_add_eV": {"r²SCAN+rVV10": 0.09}}, {"quantity": "reaction energy to the lowest product found", "definition": "The same equation's energy, to the lowest product of a separate search over sites and conformers, which a learned potential proposed and DFT relaxed. No path to that product was calculated. This case's series take this value. Its route or site, before it relaxed: at an OH on Zr, relaxed from the form that InMe₃'s search found, with the protons on and beside the graft free to move. In it O104 is bonded to Si81 and Zr111; O105 is bonded to H108 and Si82; H108 is bonded to O105; O112 is bonded to H113 and Zr111; H113 is bonded to O112; O114 is bonded to H115, Ga119 and Zr111; H115 is bonded to O114; O116 is bonded to H118, Ga119 and Zr111; H118 is bonded to O116; Ga119 is bonded to C128, O116, C124 and O114.", "eV": {"r²SCAN+rVV10": -2.53, "HSE06-D3(BJ)": -2.43, "rev-vdW-DF2": -2.36, "RPBE": -1.81}, "agreement": "The slab's 3 methods with dispersion agree on the sign, and span 0.17 eV, or 7% of r²SCAN+rVV10's value. RPBE, without dispersion, has the same sign as r²SCAN+rVV10."}, {"quantity": "reaction energy before anything leaves", "definition": "The energy of the path's end less that of the reactants apart.", "eV": {"r²SCAN+rVV10": -1.62, "HSE06-D3(BJ)": -1.56, "rev-vdW-DF2": -1.48, "RPBE": -0.64}, "agreement": "The slab's 3 methods with dispersion agree on the sign, and span 0.14 eV, or 9% of r²SCAN+rVV10's value. RPBE, without dispersion, has the same sign as r²SCAN+rVV10.", "zero_point_term_to_add_eV": {"r²SCAN+rVV10": 0.11}}, {"quantity": "desorption energy of what leaves", "definition": "The energy of the products apart less that of the path's end. It includes the surface's relaxation afterwards, and no barrier to it was searched for.", "eV": {"r²SCAN+rVV10": 0.12, "HSE06-D3(BJ)": 0.13, "rev-vdW-DF2": 0.1, "RPBE": -0.02}, "agreement": "The slab's 3 methods with dispersion agree on the sign, and span 0.03 eV, or 25% of r²SCAN+rVV10's value.", "zero_point_term_to_add_eV": {"r²SCAN+rVV10": -0.02}}], "rate_constants": {"about": "log₁₀ of rates in s⁻¹ over one saddle at one site, by harmonic transition-state theory. Each takes its method's energies, and r²SCAN+rVV10's quantum vibrations of the atoms that the zero-point terms cover, with those under 50 cm⁻¹ raised to that. The spread is that of the methods with dispersion. It isn't the whole error, since tunnelling, other paths, anharmonic motion and the other atoms' entropy are left out. None is given where a barrier is too low for the theory, or from a molecule that the method binds by under 3kT. They haven't been checked against measurements, and aren't rates of growth or etching.", "tables": [{"of": "From the gas over the saddle. It's for a free site and an ideal gas at 1 Torr, and holds while adsorbed molecules mostly desorb again. None is given where they would mostly fill the site.", "rates": [{"celsius": 100, "log10_per_second": {"r²SCAN+rVV10": 2.1, "HSE06-D3(BJ)": 1.0, "rev-vdW-DF2": 0.5, "RPBE": -11.9}, "spread_in_decades": 1.6}, {"celsius": 200, "log10_per_second": {"r²SCAN+rVV10": 1.6, "HSE06-D3(BJ)": 0.7, "rev-vdW-DF2": 0.3, "RPBE": -9.5}, "spread_in_decades": 1.3}, {"celsius": 300, "log10_per_second": {"r²SCAN+rVV10": 1.2, "HSE06-D3(BJ)": 0.5, "rev-vdW-DF2": 0.2, "RPBE": -7.9}, "spread_in_decades": 1.0}, {"celsius": 400, "log10_per_second": {"r²SCAN+rVV10": 1.0, "HSE06-D3(BJ)": 0.4, "rev-vdW-DF2": 0.1, "RPBE": -6.8}, "spread_in_decades": 0.9}]}, {"of": "From the adsorbed complex over the saddle. The molecule can desorb instead, so this doesn't rank gases by how readily they react.", "rates": [{"celsius": 100, "log10_per_second": {"r²SCAN+rVV10": 2.8, "HSE06-D3(BJ)": 3.6, "rev-vdW-DF2": 4.2, "RPBE": null}, "spread_in_decades": 1.4}, {"celsius": 200, "log10_per_second": {"r²SCAN+rVV10": 4.8, "HSE06-D3(BJ)": 5.5, "rev-vdW-DF2": 6.0, "RPBE": null}, "spread_in_decades": 1.2}, {"celsius": 300, "log10_per_second": {"r²SCAN+rVV10": 6.2, "HSE06-D3(BJ)": 6.7, "rev-vdW-DF2": 7.1, "RPBE": null}, "spread_in_decades": 0.9}, {"celsius": 400, "log10_per_second": {"r²SCAN+rVV10": 7.1, "HSE06-D3(BJ)": 7.6, "rev-vdW-DF2": 7.9, "RPBE": null}, "spread_in_decades": 0.8}]}, {"of": "Backwards from the path's end over the saddle. The molecule can desorb instead, so this doesn't rank gases by how readily they react.", "rates": [{"celsius": 100, "log10_per_second": {"r²SCAN+rVV10": -6.7, "HSE06-D3(BJ)": -7.0, "rev-vdW-DF2": null, "RPBE": null}}]}]}, "notes": ["In the search for the lowest product the protons around the graft could move. So its bridging O usually keeps an H, with a neighbouring group having lost one instead, and the graft can gain a further bond to the surface. The equation shows neither.", "HSE06-D3(BJ)'s exact exchange is on VASP's coarser grid (PRECFOCK = Fast). "], "states": {"about": "All of these are r²SCAN+rVV10's, unless a key names another method. An atom's number is its place in the cell, and a bonded neighbour is any atom within about 1.3 times the sum of the covalent radii, which at a saddle can be a mere contact. Energies count from the surface before the step, with any arriving gas far away. An imaginary wavenumber is from DFT's curvature along a direction that the optimiser's model gave, so its size is roughly a lower limit. Stiff vibrations are the harmonic ones above 1300 cm⁻¹, of the atoms around the reacting bonds alone. A slab's gap and edges are those of the whole thin slab at its k-points, surface states and underside included, so they aren't the material's own. Where a molecule has no bound empty level, its LUMO is a state of its box. The dipole is the whole cell's, and is positive where its positive end is on top. Bader's charges are from VASP's smooth valence density, in basins that critic2 found, and in tests lay up to 0.23 e from those of our DFT code (about 6% of Si's, and 10% of H's). ", "in_order": [{"state": "the surface before the step", "is": "a minimum", "lengths_Å": {"O114–H115": 0.96}, "stiff_vibrations_per_cm": [3913], "bonded_neighbours_Å": {"O114": "H115 0.96, Zr111 1.92", "H115": "O114 0.96"}, "bader_charges_e": {"O114": -1.32, "H115": 0.69}, "gap_eV": {"r²SCAN+rVV10": 6.42, "HSE06-D3(BJ)": 7.47}, "band_edges_from_the_vacuum_eV": {"r²SCAN+rVV10": {"highest_filled": -7.67, "lowest_empty": -1.26}, "HSE06-D3(BJ)": {"highest_filled": -8.6, "lowest_empty": -1.13}}, "dipole_e_Å": 0.38}, {"state": "the arriving gas", "is": "a molecule of GaC₃H₉", "lengths_Å": {"Ga119–C120": 1.96}, "bonded_neighbours_Å": {"Ga119": "C120 1.96, C128 1.96, C124 1.96", "C120": "H123 1.09, H121 1.09, H122 1.10, Ga119 1.96"}, "bader_charges_e": {"Ga119": 1.25, "C120": -0.35}, "homo_lumo_gap_eV": {"r²SCAN+rVV10": 5.4, "HSE06-D3(BJ)": 6.14}}, {"state": "the adsorbed complex", "is": "a minimum off the path, the lowest that was found with the gas whole, which may lie at another site", "energy_eV": -0.99, "lengths_Å": {"Ga119–C120": 2.05, "Ga119–O116": 2.02, "Ga119–Zr111": 3.16}, "bonded_neighbours_Å": {"Zr111": "O114 1.93, O98 1.97, O112 2.02, O116 2.07, O104 2.49, C120 2.72", "O116": "H118 0.97, Ga119 2.02, Zr111 2.07", "Ga119": "C128 1.96, C124 1.98, C120 2.05, O116 2.02", "C120": "H123 1.10, H122 1.10, H121 1.10, Ga119 2.05, Zr111 2.72"}, "bader_charges_e": {"Zr111": 2.67, "O116": -1.33, "Ga119": 1.36, "C120": -0.44, "sum over the atoms from the gas": -0.02}, "gap_eV": {"r²SCAN+rVV10": 4.9, "HSE06-D3(BJ)": 5.67}, "dipole_e_Å": -0.01, "other_bonds_since_the_reactants": "Zr111–C120 and O116–Ga119 formed"}, {"state": "the path's start", "is": "a minimum", "energy_eV": -0.89, "lengths_Å": {"H115–C120": 2.77, "Ga119–O114": 2.22, "O114–H115": 0.96, "Ga119–C120": 1.98}}, {"state": "the saddle", "is": "a saddle", "energy_eV": -0.19, "lengths_Å": {"H115–C120": 1.45, "Ga119–O114": 2.1, "O114–H115": 1.2, "Ga119–C120": 2.18}, "angles_deg": {"O114–H115–C120": 165, "Ga119–C120–H115": 57, "H115–O114–Ga119": 61, "C120–Ga119–O114": 76}, "imaginary_wavenumber_per_cm": 1189, "bonded_neighbours_Å": {"O114": "H115 1.20, Zr111 1.93, Ga119 2.10", "H115": "O114 1.20, Ga119 1.86", "Ga119": "H115 1.86, C128 1.94, C124 1.96, C120 2.18, O114 2.10", "C120": "H121 1.09, H123 1.09, H122 1.10, Ga119 2.18"}, "bader_charges_e": {"O114": -1.26, "H115": 0.49, "Ga119": 1.37, "C120": -0.46}, "gap_eV": {"r²SCAN+rVV10": 5.24, "HSE06-D3(BJ)": 5.95}, "dipole_e_Å": 0.39}, {"state": "the path's end", "is": "a minimum", "energy_eV": -1.62, "lengths_Å": {"H115–C120": 1.09, "Ga119–O114": 1.86, "O114–H115": 2.59, "Ga119–C120": 3.18}, "bonded_neighbours_Å": {"O114": "Ga119 1.86, Zr111 1.89", "H115": "C120 1.09", "Ga119": "O114 1.86, C128 1.94, C124 1.95", "C120": "H121 1.09, H123 1.09, H115 1.09, H122 1.09"}, "bader_charges_e": {"O114": -1.22, "H115": 0.02, "Ga119": 1.42, "C120": 0.04}, "gap_eV": {"r²SCAN+rVV10": 5.2, "HSE06-D3(BJ)": 5.98}, "dipole_e_Å": 0.28}, {"state": "the surface after the step", "is": "a minimum", "lengths_Å": {"Ga119–O114": 1.88}, "bonded_neighbours_Å": {"O114": "Ga119 1.88, Zr111 1.88", "Ga119": "O114 1.88, C128 1.94, C124 1.95"}, "bader_charges_e": {"O114": -1.21, "Ga119": 1.43}, "gap_eV": {"r²SCAN+rVV10": 5.08, "HSE06-D3(BJ)": 5.92}, "band_edges_from_the_vacuum_eV": {"r²SCAN+rVV10": {"highest_filled": -6.7, "lowest_empty": -1.62}, "HSE06-D3(BJ)": {"highest_filled": -7.31, "lowest_empty": -1.39}}, "dipole_e_Å": 0.11}, {"state": "the leaving gas", "is": "a molecule of CH₄", "lengths_Å": {"H115–C120": 1.09}, "bonded_neighbours_Å": {"H115": "C120 1.09", "C120": "H122 1.09, H115 1.09, H121 1.09, H123 1.09"}, "bader_charges_e": {"H115": -0.01, "C120": 0.02}, "homo_lumo_gap_eV": {"r²SCAN+rVV10": 9.67, "HSE06-D3(BJ)": 10.15}}]}, "structures": {"about": "Positions in Å of the reacting groups and the atoms that hold them, with the vacuum along +z. The slab is periodic in its plane, so two bonded atoms may be printed a cell apart. The minima and saddles are r²SCAN+rVV10's.", "the path's start": "Zr111 2.68 11.38 15.29; O114 1.38 11.09 16.79; H115 1.36 11.48 17.67; Ga119 -0.72 10.42 16.57; C120 -0.98 10.26 18.53; H121 -0.37 9.45 18.95; H122 -2.02 10.04 18.76; H123 -0.72 11.19 19.05; C124 -1.43 12.05 15.69; H125 -2.43 11.84 15.28; H126 -0.77 12.33 14.86; H127 -1.50 12.89 16.39; C128 -0.47 8.80 15.47; H129 -0.15 9.02 14.45; H130 0.25 8.10 15.92; H131 -1.42 8.27 15.40", "the saddle": "Zr111 2.68 11.33 15.36; O114 1.40 10.85 16.72; H115 0.64 10.61 17.61; Ga119 -0.59 10.42 16.24; C120 -0.51 10.25 18.41; H121 -0.14 9.33 18.86; H122 -1.61 10.13 18.34; H123 -0.37 11.09 19.10; C124 -1.35 12.14 15.72; H125 -2.37 12.02 15.35; H126 -0.72 12.53 14.91; H127 -1.33 12.85 16.55; C128 -0.68 8.66 15.41; H129 -0.41 8.73 14.36; H130 -0.02 7.95 15.90; H131 -1.71 8.27 15.46", "the path's end": "Zr111 2.69 11.32 15.38; O114 1.34 10.85 16.62; H115 -0.36 10.29 18.49; Ga119 -0.32 10.56 15.84; C120 -1.38 10.01 18.79; H121 -1.36 9.01 19.23; H122 -2.05 9.99 17.93; H123 -1.75 10.73 19.51; C124 -1.28 12.25 15.72; H125 -2.26 12.11 15.27; H126 -0.65 12.90 15.10; H127 -1.38 12.70 16.71; C128 -0.69 8.72 15.35; H129 -0.46 8.59 14.29; H130 -0.08 8.02 15.93; H131 -1.75 8.48 15.48"}, "run_times": ["search for the lowest product with the learned potential PET-MAD and D3(BJ), 5 runs (117 to 131 atoms): 383 to 877 s each on 16 vCPUs (AMD EPYC, Intel Xeon).", "first guesses at the step's saddles with the learned potential PET-MAD and D3(BJ), 5 runs (117 to 131 atoms): 393 to 645 s each on 16 vCPUs (AMD EPYC).", "relaxations with a learned potential, and not DFT, 6 runs (115 to 131 atoms): 37 to 68 s each on one shared H100.", "checks of the proposed structures with the learned potential PET-MAD and D3(BJ), 6 runs (117 to 131 atoms): 30 to 261 s each on 8 vCPUs (AMD EPYC, Intel Xeon).", "r²SCAN+rVV10 relaxation in VASP, with the learned potential PET-MAD choosing the steps, 33 runs (112 to 131 atoms): 310 to 1,566 s each on 32 vCPUs (AMD EPYC, Intel Xeon).", "r²SCAN+rVV10 single point in VASP, after a rough start in RPBE, 36 runs (112 to 131 atoms): 266 to 2,130 s each on 32 vCPUs (AMD EPYC, Intel Xeon).", "r²SCAN+rVV10 relaxation of a molecule in VASP, with the learned potential PET-MAD choosing the steps, 5 runs (3 to 13 atoms): 89 to 440 s each on 8 vCPUs (AMD EPYC, Intel Xeon).", "r²SCAN+rVV10 single point of a molecule in VASP, after a rough start in RPBE, 5 runs (3 to 13 atoms): 86 to 241 s each on 8 vCPUs (AMD EPYC, Intel Xeon).", "search for the step's paths with the learned potential PET-MAD and D3(BJ) (131 atoms): 3,782 s on 16 vCPUs (AMD EPYC).", "searches for saddles and their ends with a learned potential, and not DFT, 3 runs (131 atoms): 17 to 319 s each on one shared H100.", "turning groups about their bonds, with no energies: 3 s on 4 vCPUs (AMD EPYC).", "r²SCAN+rVV10 search for saddles and their ends in VASP, with the learned potential PET-MAD choosing the steps (131 atoms): 16,206 s on 32 vCPUs (Intel Xeon).", "relaxations with the learned potential PET-MAD and D3(BJ), 2 runs (126 atoms): 88 to 243 s each on 16 vCPUs (AMD EPYC, Intel Xeon).", "rev-vdW-DF2 single point in VASP, after a rough start in RPBE, 6 runs (118 to 131 atoms): 274 to 1,087 s each on 16 vCPUs (AMD EPYC, Intel Xeon).", "RPBE single point in VASP, after a rough start in RPBE, 6 runs (118 to 131 atoms): 258 to 745 s each on 16 vCPUs (AMD EPYC, Intel Xeon).", "HSE06-D3(BJ) single point in VASP, after a rough start in RPBE, 6 runs (118 to 131 atoms): 457 to 2,400 s each on 32 vCPUs (AMD EPYC, Intel Xeon).", "rev-vdW-DF2 single point of a molecule in VASP, after a rough start in RPBE, 2 runs (5 to 13 atoms): 33 to 92 s each on 8 vCPUs (AMD EPYC).", "RPBE single point of a molecule in VASP, after a rough start in RPBE, 2 runs (5 to 13 atoms): 20 to 66 s each on 8 vCPUs (AMD EPYC, Intel Xeon).", "HSE06-D3(BJ) single point of a molecule in VASP, after a rough start in RPBE, 2 runs (5 to 13 atoms): 31 to 95 s each on 8 vCPUs (AMD EPYC, Intel Xeon).", "r²SCAN+rVV10 force constants by finite differences in VASP, 5 runs (118 to 131 atoms): 2,424 to 12,624 s each on 32 vCPUs (AMD EPYC, Intel Xeon).", "r²SCAN+rVV10 force constants by finite differences in VASP, 2 runs (5 to 13 atoms): 646 to 6,270 s each on 8 vCPUs (Intel Xeon)."]}